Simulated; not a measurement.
{"formula": "TiFeRuGa", "space_group": "I-4m2", "property": "plasma frequency and Fermi velocity", "method": {"name": "r²SCAN", "program": "The DFT code and BoltzTraP2 26.3.1", "known_error": "In our tests on 28 metals, its plasma frequencies missed the measured ones by 13% in the median and were mostly too high, most of all in the magnets Fe and FeSn, at 1.7 and 2.6 times the measured."}, "notes": ["BoltzTraP2 interpolated the bands from 100 irreducible k-points. The sums over the Fermi surface are at 300 K, without spin–orbit coupling. The plasma frequency is Drude's, unscreened. All electrons are taken to have one mean free path λ, which isn't calculated. Correlations that make electrons heavier are left out.", "These are the figures of the magnetic order that is given, and can change much with that order.", "The remaining notes are on the crystal's structure and ground state.", "r²SCAN puts the magnetic metals Cr, Fe and Co too low in energy beside many of their compounds, so one that has been made can seem unstable, most of all where that element is among its competing phases.", "A non-collinear magnetic order, of which none was calculated, may be lower.", "r²SCAN can give a metal moments that are too large, or that the real one lacks, and can choose the wrong order."], "caution": "The crystal's structure or ground state is in some doubt; see the notes after the results.", "structure": {"cell": {"a": 4.161, "c": 6.188}, "sites": [["Ti", "2a", 0, 0, 0], ["Fe", "2c", 0, 0.5, 0.25], ["Ru", "2d", 0, 0.5, 0.75], ["Ga", "2b", 0, 0, 0.5]], "relaxed_in": "r²SCAN", "starting_structure": "a calculated one from the Open Quantum Materials Database"}, "values": {"plasma_frequency_eV": 1.84, "rms_fermi_velocity_1e5_m_per_s": 2.54, "resistivity_times_mean_free_path_1e-16_ohm_m2": 43.5, "lowest_plasma_frequency_eV": 1.06, "highest_plasma_frequency_eV": 2.13, "resistivity_times_mean_free_path_along_best_axis_1e-16_ohm_m2": 31.7, "resistivity_times_mean_free_path_along_worst_axis_1e-16_ohm_m2": 173}, "ground_state": {"method": "r²SCAN", "program": "dft", "energy_above_hull_meV_per_atom": 89, "magnetic_order": "antiferromagnetic"}, "notes_on_the_results": {"notes": ["The plasma frequency is 2.13 eV in the ab plane and 1.06 along c, with a root mean square of 1.84. On their own k-mesh, these sums have 0.27 states per eV and atom at the Fermi level.", "The resistivity times λ is 31.7 × 10⁻¹⁶ Ω m² in the ab plane and 173 along c, with a harmonic mean of 43.5.", "The remaining notes are on the crystal's structure and ground state.", "The crystal's relaxation began in space group F-43m with 4 atoms in the primitive cell, and didn't keep that symmetry.", "Against the structure on which the magnetic orders were first compared, the lowest one's relaxation strains the crystal by up to 3.7%."]}, "run_times": {"this_property": ["r²SCAN single point with band energies, 3 runs (16 atoms, 1,024 k-points, spin-polarised): from 59 s (bands at 46 k-points) to 2.2 min (bands at 320 k-points) on 16 vCPUs (AMD EPYC), summing to 4.5 min.", "BoltzTraP2, band interpolation and Boltzmann transport, 2 runs (16 atoms, 18 bands): 5 s (46 irreducible k-points) and 6 s (100 irreducible k-points) on 4 vCPUs (AMD EPYC).", "Together these used 73 vCPU-minutes."]}}